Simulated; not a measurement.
{"formula": "Co5Ge2", "space_group": "P6_3cm", "property": "electric field gradients and quadrupole couplings", "method": {"name": "r²SCAN", "program": "dft", "known_error": "In our tests on 74 crystals, none a known magnet or with a U, 83 quadrupole couplings lay typically 10% from the measured ones, but small ones can be far off, and in four salts with nearly degenerate d orbitals Fe's Mössbauer splittings were mostly 1.6 to 3 times too large."}, "notes": ["The gradients are for atoms at rest. Vzz is the tensor's principal value of largest size. A coupling is the size of eQVzz/h, for the isotope's tabulated quadrupole moment Q (Stone, IAEA, INDC(NDS)-0833, 2021). A site's number counts its element's sites in the structure's order.", "The gradients are those of the magnetic state, whose order, uneven filling of the orbitals or slight distortion can give a site a gradient or an asymmetry that the structure's symmetry forbids. Where it makes a site's atoms differ, the largest is given. An NQR line leaves out the hyperfine field of that order, which would split it.", "The remaining notes are on the crystal's structure and ground state.", "r²SCAN puts the magnetic metals Cr, Fe and Co too low in energy beside many of their compounds, so one that has been made can seem unstable, most of all where that element is among its competing phases.", "r²SCAN can give a metal moments that are too large, or that the real one lacks, and can choose the wrong order."], "caution": "Some of these results are doubtful; see the notes after them.", "values": {"sites": {"Co1": {"Vzz_1e21_V_per_m2": 3.97, "asymmetry": 0.0, "Vzz_axis": "along c (towards a neighbouring Ge)", "isotope": "59Co", "quadrupole_coupling_size_MHz": 40.4, "highest_NQR_line_MHz": 8.65}, "Co2": {"Vzz_1e21_V_per_m2": 1.89, "asymmetry": 0.0, "Vzz_axis": "along c (towards a neighbouring Ge)", "isotope": "59Co", "quadrupole_coupling_size_MHz": 19.2, "highest_NQR_line_MHz": 4.11}, "Co3": {"Vzz_1e21_V_per_m2": 1.65, "asymmetry": 0.74, "Vzz_axis": "at 54° to its shortest bond (to Co)", "isotope": "59Co", "quadrupole_coupling_size_MHz": 16.8, "highest_NQR_line_MHz": 3.38}, "Co4": {"Vzz_1e21_V_per_m2": 1.68, "asymmetry": 0.35, "Vzz_axis": "at right angles to c", "isotope": "59Co", "quadrupole_coupling_size_MHz": 17.1, "highest_NQR_line_MHz": 3.61}, "Co5": {"Vzz_1e21_V_per_m2": 1.15, "asymmetry": 0.32, "Vzz_axis": "at 86° to its shortest bond (to Ge)", "isotope": "59Co", "quadrupole_coupling_size_MHz": 11.7, "highest_NQR_line_MHz": 2.47}, "Co6": {"Vzz_1e21_V_per_m2": -9.8, "asymmetry": 0.56, "Vzz_axis": "at 13° to its shortest bond (to Ge)", "isotope": "59Co", "quadrupole_coupling_size_MHz": 99.5, "highest_NQR_line_MHz": 20.6}, "Ge1": {"Vzz_1e21_V_per_m2": 7.22, "asymmetry": 0.0, "isotope": "73Ge", "quadrupole_coupling_size_MHz": 34.2, "highest_NQR_line_MHz": 5.7}, "Ge2": {"Vzz_1e21_V_per_m2": 10.4, "asymmetry": 0.0, "isotope": "73Ge", "quadrupole_coupling_size_MHz": 49.3, "highest_NQR_line_MHz": 8.22}, "Ge3": {"Vzz_1e21_V_per_m2": -3.43, "asymmetry": 0.32, "isotope": "73Ge", "quadrupole_coupling_size_MHz": 16.3, "highest_NQR_line_MHz": 2.69}}}, "structure": {"cell": {"a": 6.798, "c": 12.238}, "sites": [["Co", "2a", 0, 0, 0], ["Co", "4b", "1/3", "2/3", 0.1394], ["Co", "6c", 0.296, 0, 0.1784], ["Co", "6c", 0.3113, 0, 0.3824], ["Co", "6c", 0.3561, 0, 0.7726], ["Co", "6c", 0.3686, 0, 0.9765], ["Ge", "2a", 0, 0, 0.295], ["Ge", "4b", "1/3", "2/3", 0.3425], ["Ge", "6c", 0.3278, 0, 0.5767]], "relaxed_in": "r²SCAN", "starting_structure": "a guess, made by putting other elements into another crystal's structure, and relaxing or resizing it with learned potentials"}, "ground_state": {"method": "r²SCAN", "program": "dft", "energy_above_hull_meV_per_atom": 81, "magnetic_order": "ferromagnetic"}, "notes_on_the_results": {"notes": ["By Löwdin's projections, Co1's d orbitals hold 7.92 electrons, and dxy + dx²−y² − (dxz + dyz)/2 − dz² is +0.04, with z along the axis of Vzz; Co2's d orbitals hold 7.91 electrons, and dxy + dx²−y² − (dxz + dyz)/2 − dz² is −0.06, with z along the axis of Vzz; Co6's d orbitals hold 7.75 electrons, and dxy + dx²−y² − (dxz + dyz)/2 − dz² is −0.30, with z along the axis of Vzz. These counts move charge from anions to cations, so they compare only between sites with like neighbours, and to about 0.03 electron. A positive imbalance makes Vzz more positive, but uneven p orbitals, which aren't counted, often outweigh it.", "At Ge1, Ge2 and Ge3, a coarser mesh of k-points may change the gradient by up to a quarter, or by 0.04 × 10²¹ V/m² where it is small."]}, "run_times": {"this_property": ["r²SCAN single point with electric field gradients, 2 runs (42 atoms, spin-polarised): 7.0 min (144 k-points) and 13 min (320 k-points) on 16 vCPUs (Intel Xeon).", "r²SCAN single point (42 atoms, 256 k-points, spin-polarised): 12 min on 16 vCPUs (Intel Xeon).", "Together these used 8.4 vCPU-hours."]}}